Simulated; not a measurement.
{"formula": "Ba2NiWO6", "space_group": "Fm-3m", "property": "pair of antisites", "of": {"defect": "Ni and W on each other's sites", "charge": 0}, "method": {"name": "r²SCAN+U (U = 2.4 eV on Ni and 3 eV on W) supercell, relaxed in a fixed cell", "program": "dft", "known_error": "It wasn't checked against measurement; in our tests larger cells changed it by up to 0.52 eV, and may change it by more where the two atoms aren't neighbours or leave their sites."}, "notes": ["Two nearby atoms of unlike elements, from among Ba, Ni and W, were exchanged in an antiferromagnetic supercell of 80 atoms that repeats every 11.4 Å, and all atoms were relaxed in the fixed cell.", "Only the neutral defect was calculated, though in a crystal with a gap a charged one may cost less.", "The values leave out spin–orbit coupling.", "The remaining notes are on the crystal's structure and ground state.", "In our tests on oxides of divalent Mn or Ni, the gap in r²SCAN with a U was mostly too narrow, by up to 1.8 eV.", "r²SCAN+U can choose the wrong magnetic order, or give one to a crystal that really has none."], "caution": "Some of these results are doubtful; see the notes after them.", "structure": {"cell": {"a": 8.087}, "sites": [["Ba", "8c", 0.25, 0.25, 0.25], ["Ni", "4a", 0, 0, 0], ["W", "4b", 0.5, 0.5, 0.5], ["O", "24e", 0.2615, 0, 0]], "relaxed_in": "r²SCAN+U (U = 2.4 eV on Ni and 3 eV on W)", "starting_structure": "a measured one from the Crystallography Open Database"}, "values": {"energy_to_exchange_two_nearby_atoms_eV": 4.09}, "ground_state": {"method": "r²SCAN+U", "program": "dft", "energy_above_hull_meV_per_atom": 0, "magnetic_order": "antiferromagnetic"}, "notes_on_the_results": {"notes": ["The cheapest pair is Ni–W (4.04 Å), whose exchange takes 4.09 eV.", "The mean distance to the atoms that were nearest to each site goes from 2.11 to 1.98 Å with W on Ni's site (6 O, which end at 1.82 to 2.03 Å) and from 1.93 to 2.04 Å with Ni on W's site (6 O, which end at 1.96 to 2.33 Å).", "The exchanged atoms' moments: W +0.4 μB, against +0.0 on its own site; Ni −1.1 μB, against −1.7 on its own site. Each is counted in a sphere whose size follows the atom's shortest bond, so part of a change can come from that. It has a net moment of 2.00 μB. The crystal's gap in r²SCAN+U is 3.65 eV, and the swap leaves 18.0 electrons in it, about 0.6 eV above the valence band (from 0.3 to 0.9 eV in this cell), and 1.0 electrons in it, about 1.6 eV above the valence band, and 1.0 empty states in it, about 2.0 eV above the valence band. Further empty levels lie down to about 0.2 eV under the conduction band, and further filled levels lie up to about 0.1 eV above the valence band.", "With a U, electrons can settle in several states. Those beside the swap weren't fully searched, and no start moved an electron between atoms, so a lower state may have been missed.", "A learned potential (PET-OMat) gave DFT its first guess, and found no other low minimum by pushing the atoms around this pair, leaving aside any in which it goes back. Further pairs were relaxed only with that potential, which puts Ba–Ni (3.50 Å) and Ba–W (3.50 Å) higher, though it can misrank them."]}, "run_times": {"this_property": ["The learned potential PET-OMat, relaxations of a supercell with an antisite pair (80 atoms, 3 defect positions): 78 s on 16 vCPUs (AMD EPYC).", "r²SCAN+U relaxation in a fixed cell, 2 runs (80 atoms, 2×2×2 k-mesh, spin-polarised): 76 s (6 steps) and 87 s (7 steps) on 16 vCPUs (AMD EPYC).", "r²SCAN+U single point, 4 runs (80 atoms, spin-polarised): from 46 s (2×2×2 k-mesh) to 66 s (16 k-points) on 16 vCPUs (AMD EPYC), summing to 3.9 min.", "r²SCAN+U single point, 2 runs (20 atoms, spin-polarised): 15 s (32 k-points) and 19 s (64 k-points) on 4 vCPUs.", "Together these used 2.1 vCPU-hours.", "Its runs, timed or not, include those on the perfect crystal."]}}